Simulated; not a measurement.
{"formula": "BaSrCdSbP", "space_group": "Cmc2_1", "property": "Mössbauer parameters", "of": {"nucleus": "121Sb"}, "method": {"name": "r²SCAN+rVV10", "program": "dft", "known_error": "In our tests its isomer shifts missed 16 measured ones by 0.5 mm/s on average, and its quadrupole couplings missed 83 measured ones of various elements, three of them Sb's, by 10% in the median."}, "notes": ["The parameters are for atoms at rest. Velocities are for the γ ray of 37.13 keV. The coupling is eQVzz, for the ground level's tabulated quadrupole moment Q of −543 mb (Stone, IAEA, INDC(NDS)-0833, 2021).", "The isomer shift is against InSb, from the density at the nucleus by a straight line that is fitted to the measured shifts of 16 sites. In our tests that line put InSb itself at +0.47 mm/s, and not at zero. How well it ranks similar crystals hasn't been tested.", "Spin–orbit coupling is left out, which can move the gradients at and beside Sb. In our tests it moved some heavy elements' by next to nothing, and Bi's in Bi₂Se₃ by over half.", "The remaining notes are on the crystal's structure and ground state.", "Without spin–orbit coupling, a narrow gap in r²SCAN+rVV10 of a compound of Sb, Te, Hg or Tl can be too wide as well as too narrow."], "values": {"sites": {"Sb": {"isomer_shift_mm_per_s": 1.04, "quadrupole_coupling_mm_per_s": 9.58, "Vzz_1e21_V_per_m2": -21.9, "asymmetry": 0.64, "Vzz_axis": "along a"}}}, "structure": {"cell": {"a": 4.592, "b": 17.256, "c": 7.998}, "sites": [["Ba", "4a", 0, 0.2209, 0], ["Sr", "4a", 0, 0.034, 0.3765], ["Cd", "4a", 0, 0.4073, 0.2124], ["Sb", "4a", 0, 0.4291, 0.5847], ["P", "4a", 0, 0.1621, 0.6253]], "relaxed_in": "r²SCAN+rVV10", "starting_structure": "a calculated one from the Open Quantum Materials Database"}, "ground_state": {"method": "r²SCAN+rVV10", "program": "dft", "energy_above_hull_meV_per_atom": 6, "magnetic_order": "none"}, "notes_on_the_results": {"notes": ["By Löwdin's projections, Sb's valence shell holds 1.53 s and 4.11 p electrons, of which the p orbital along the axis of Vzz holds 1.44 electrons, and the two across it 1.34 each on average. These counts move charge from anions to cations, so they compare only between sites with like neighbours, and to about 0.03 electron. In our tests an imbalance of under 0.2 electron followed the gradient poorly. In a few test crystals an s electron was worth about −19 mm/s of shift, and a p electron +1."]}, "run_times": {"this_property": ["r²SCAN+rVV10 single point with electric field gradients (10 atoms, 144 k-points): 57 s on 4 vCPUs (Intel Xeon).", "r²SCAN+rVV10 single point (10 atoms, 144 k-points): 94 s on 4 vCPUs (Intel Xeon).", "Together these used 10 vCPU-minutes."]}}